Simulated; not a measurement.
{"material": "amorphous Ge₂Sc₂O₇ on 4H-SiC", "family": "amorphous insulators on GaN and silicon carbide", "design": {"channel": "4H-SiC", "host": "Ge", "guest": "Sc", "share": 0.5, "nitrogen": 0}, "what": "one cell of amorphous Ge₂Sc₂O₇", "formula": "Sc20Ge20O70", "method": "Quenched from the melt with the learned potential PET-MAD, which also gave the vibrations, and relaxed with its cell in r²SCAN (our DFT code). The gap with vibrations is from one snapshot, so its difference from the gap at rest is noisy. A gap is at Γ. It passes over one filled level for every 20 anions, and up to as many empty ones that are spread over fewer than ten atoms. The optical permittivity is from r²SCAN in VASP.", "check_against_measurements": {"summary": "Barriers for holes were compared with 18 photoemission values from three groups, mostly of simple oxides on GaN. A change of insulator within one group's values was 0.63 eV off, against 1.03 eV for predicting no change, but among the metal oxides alone it was hardly better than predicting no change. Barriers for electrons failed the same check (1.6 eV off, no better than no change), and oxynitrides, the interface's own dipole and the other properties are unchecked.", "properties": {"barrier for holes": {"bar": "missed, with an error in a change of 0.63 eV, where 0.5 was allowed and predicting no change gives 1.03", "least_change_taken_as_resolved": "0.65 eV"}}, "failed": {"barrier for electrons": "an error in a change of 1.63 eV, against a bar of 0.50 and 1.60 for predicting no change"}}, "known_limit": "Against 12 measured cases on GaN and SiC, ten of this method's conduction edges were within about 0.8 eV, as often high as low. MgO's was about 3 eV too low, and that of an oxide of Al and Ti 1.5 eV too high. So a change in the barrier for electrons between insulators was no better than predicting none.", "caveats": ["By our own rule, a cell is partly crystallised if its cations' strongest Bragg peak is over half a perfect crystal's. Glassy ones have 0.15 to 0.4 of it, and some lie between.", "The hybrid's gaps of these glasses can miss those of real films by about 2 eV either way. Silica's is 9.9 eV against a measured 8.9 (Afanas'ev and Stesmans, 2000), and MgO's barriers on GaN are 2.3 eV for holes and 0.1 for electrons, against a measured 1.2 and 2.8 (Supardan and colleagues, 2019)."], "quench_ps": 14.4, "partly_crystallised": false, "density_g_cm3": 3.754, "optical_permittivity_zz": 3.258, "gap_ev": {"r2scan": 3.815, "hse06": 4.94, "dielectric_dependent_pbe0": 6.262, "dielectric_dependent_pbe0_with_vibrations": 5.811}, "cations": {"Ge": {"anions_around": 4.0, "median_bond_angstrom": 1.753}, "Sc": {"anions_around": 5.85, "median_bond_angstrom": 2.115}}, "largest_force_left_ev_angstrom": 0.054, "structure_from_learned_potential": {"lattice_angstrom": [[11.624, 0.0, 0.0], [0.0, 11.624, 0.0], [0.0, 0.0, 11.624]], "sites_fractional": [["O", 0.6686, 0.7925, 0.28], ["Sc", 0.3424, 0.7757, 0.3223], ["O", 0.8438, 0.7119, 0.0217], ["O", 0.2659, 0.4015, 0.8236], ["O", 0.4643, 0.8546, 0.4094], ["Sc", 0.6833, 0.389, 0.1926], ["Sc", 0.3767, 0.3278, 0.1077], ["Sc", 0.1233, 0.7544, 0.8798], ["Sc", 0.1231, 0.1592, 0.1197], ["O", 0.918, 0.4825, 0.0547], ["Ge", 0.1346, 0.3652, 0.7556], ["O", 0.7214, 0.5031, 0.5156], ["O", 0.2472, 0.0183, 0.0888], ["O", 0.7168, 0.2152, 0.1816], ["O", 0.45, 0.222, 0.4076], ["O", 0.8072, 0.368, 0.3232], ["Ge", 0.0278, 0.4048, 0.9943], ["O", 0.6633, 0.4071, 0.0207], ["O", 0.5953, 0.7369, 0.6408], ["O", 0.8966, 0.0918, 0.8375], ["Ge", 0.834, 0.4785, 0.4226], ["Ge", 0.4623, 0.7086, 0.7119], ["Ge", 0.3702, 0.3142, 0.5], ["O", 0.4693, 0.6368, 0.2875], ["O", 0.1351, 0.2211, 0.7167], ["O", 0.2568, 0.6465, 0.8808], ["O", 0.3087, 0.4763, 0.2044], ["Ge", 0.2204, 0.9984, 0.491], ["O", 0.1424, 0.458, 0.6381], ["O", 0.9758, 0.8728, 0.8809], ["Sc", 0.6095, 0.0876, 0.1267], ["Ge", 0.0236, 0.5255, 0.5793], ["O", 0.4891, 0.2421, 0.9838], ["O", 0.856, 0.0993, 0.4359], ["O", 0.4948, 0.5754, 0.7725], ["Sc", 0.3709, 0.0984, 0.9955], ["O", 0.9612, 0.863, 0.4241], ["Ge", 0.6277, 0.2887, 0.9373], ["O", 0.7001, 0.9103, 0.4718], ["O", 0.3056, 0.0277, 0.3708], ["Ge", 0.1731, 0.5362, 0.2488], ["O", 0.028, 0.2628, 0.0298], ["O", 0.0204, 0.4063, 0.8406], ["O", 0.2443, 0.2316, 0.2563], ["Sc", 0.5833, 0.5406, 0.9124], ["Ge", 0.2326, 0.1091, 0.7429], ["Ge", 0.8467, 0.6585, 0.8814], ["Ge", 0.2759, 0.5122, 0.9345], ["O", 0.59, 0.3577, 0.8111], ["O", 0.4458, 0.8225, 0.8076], ["O", 0.9927, 0.6531, 0.8438], ["Sc", 0.0667, 0.7517, 0.3268], ["O", 0.1558, 0.0223, 0.8409], ["Ge", 0.2068, 0.7402, 0.593], ["Sc", 0.8468, 0.1954, 0.2962], ["O", 0.7999, 0.7588, 0.7715], ["O", 0.0663, 0.6271, 0.1946], ["O", 0.2194, 0.8438, 0.4808], ["O", 0.3603, 0.8037, 0.1526], ["O", 0.9618, 0.4209, 0.4895], ["O", 0.881, 0.609, 0.3574], ["O", 0.1225, 0.8133, 0.0403], ["O", 0.389, 0.4557, 0.4436], ["Sc", 0.1127, 0.2733, 0.3728], ["Ge", 0.426, 0.4953, 0.3049], ["O", 0.0112, 0.0286, 0.0481], ["O", 0.7012, 0.1601, 0.9515], ["O", 0.0826, 0.0598, 0.4895], ["O", 0.2805, 0.0294, 0.6251], ["O", 0.1739, 0.8643, 0.2662], ["Sc", 0.9238, 0.8668, 0.067], ["O", 0.7427, 0.5585, 0.8362], ["Ge", 0.7674, 0.0351, 0.8938], ["Sc", 0.5659, 0.8601, 0.9192], ["O", 0.9153, 0.7878, 0.222], ["O", 0.8075, 0.7383, 0.5574], ["Sc", 0.8118, 0.7758, 0.3863], ["O", 0.2313, 0.2616, 0.4925], ["O", 0.1005, 0.4234, 0.3071], ["O", 0.5117, 0.9906, 0.0095], ["O", 0.164, 0.4732, 0.0309], ["Sc", 0.9471, 0.765, 0.6763], ["O", 0.4166, 0.3115, 0.6389], ["O", 0.3559, 0.1466, 0.8189], ["Ge", 0.5952, 0.9021, 0.3635], ["O", 0.768, 0.9545, 0.0228], ["Sc", 0.7172, 0.8701, 0.6408], ["O", 0.7142, 0.5631, 0.1916], ["O", 0.6042, 0.0195, 0.2753], ["O", 0.3435, 0.6875, 0.6155], ["O", 0.5827, 0.6978, 0.9984], ["O", 0.0873, 0.6596, 0.5291], ["Sc", 0.4219, 0.3138, 0.8008], ["Ge", 0.2298, 0.8739, 0.1255], ["Sc", 0.7298, 0.6073, 0.6504], ["Ge", 0.0151, 0.0177, 0.8965], ["O", 0.9113, 0.5806, 0.6569], ["Ge", 0.9412, 0.9951, 0.4975], ["O", 0.4407, 0.1542, 0.1746], ["O", 0.1279, 0.7986, 0.7053], ["O", 0.2257, 0.6444, 0.3441], ["O", 0.2652, 0.2339, 0.0293], ["O", 0.8954, 0.9388, 0.6313], ["Sc", 0.8886, 0.6103, 0.1647], ["Ge", 0.3642, 0.1515, 0.3059], ["O", 0.4116, 0.4637, 0.9812], ["O", 0.0118, 0.1841, 0.2618], ["Sc", 0.5967, 0.6801, 0.1726], ["O", 0.6754, 0.9598, 0.7999], ["O", 0.5137, 0.3979, 0.2294]]}, "structure_after_r2scan": {"lattice_angstrom": [[10.982, -0.115, 0.214], [-0.115, 11.649, -0.037], [0.214, -0.037, 12.008]], "sites_fractional": [["O", 0.6738, 0.8044, 0.2788], ["Sc", 0.3543, 0.7844, 0.3291], ["O", 0.8501, 0.7044, 0.0155], ["O", 0.2494, 0.3834, 0.8347], ["O", 0.4684, 0.8955, 0.3979], ["Sc", 0.7096, 0.397, 0.1688], ["Sc", 0.3811, 0.3218, 0.1174], ["Sc", 0.1565, 0.7566, 0.8737], ["Sc", 0.1178, 0.1564, 0.135], ["O", 0.8931, 0.4549, 0.0891], ["Ge", 0.1096, 0.3571, 0.7709], ["O", 0.7129, 0.4924, 0.5149], ["O", 0.2575, 0.0283, 0.0971], ["O", 0.7187, 0.2236, 0.1612], ["O", 0.4413, 0.2325, 0.4171], ["O", 0.7965, 0.3589, 0.3237], ["Ge", 0.0073, 0.387, 0.0105], ["O", 0.6628, 0.4046, 0.0048], ["O", 0.5902, 0.7191, 0.6555], ["O", 0.9151, 0.062, 0.8403], ["Ge", 0.828, 0.4707, 0.4163], ["Ge", 0.4505, 0.6824, 0.7264], ["Ge", 0.3525, 0.3344, 0.4914], ["O", 0.4729, 0.6452, 0.2939], ["O", 0.1163, 0.2151, 0.7232], ["O", 0.2595, 0.6181, 0.8623], ["O", 0.3124, 0.4886, 0.1961], ["Ge", 0.2213, 0.9994, 0.5044], ["O", 0.13, 0.4472, 0.6566], ["O", 0.0093, 0.8626, 0.9212], ["Sc", 0.6031, 0.0978, 0.1185], ["Ge", 0.0203, 0.5162, 0.5862], ["O", 0.5011, 0.2267, 0.0094], ["O", 0.8466, 0.0971, 0.4445], ["O", 0.4915, 0.5462, 0.7775], ["Sc", 0.3577, 0.1085, 0.9702], ["O", 0.9605, 0.8612, 0.4158], ["Ge", 0.6297, 0.2794, 0.9309], ["O", 0.7037, 0.9002, 0.4751], ["O", 0.2838, 0.0402, 0.3763], ["Ge", 0.1687, 0.5455, 0.2409], ["O", 0.0166, 0.2445, 0.0354], ["O", 0.9906, 0.3954, 0.8617], ["O", 0.2414, 0.2444, 0.2594], ["Sc", 0.5818, 0.5439, 0.929], ["Ge", 0.2377, 0.1236, 0.7431], ["Ge", 0.8521, 0.6665, 0.8738], ["Ge", 0.2658, 0.4953, 0.9375], ["O", 0.601, 0.3274, 0.8008], ["O", 0.4278, 0.8006, 0.8127], ["O", 0.0046, 0.6599, 0.8285], ["Sc", 0.0693, 0.7668, 0.3003], ["O", 0.1832, 0.0412, 0.8633], ["Ge", 0.2135, 0.7407, 0.5944], ["Sc", 0.8134, 0.1766, 0.3], ["O", 0.8076, 0.7731, 0.7774], ["O", 0.0724, 0.6396, 0.1749], ["O", 0.2345, 0.8446, 0.486], ["O", 0.4258, 0.828, 0.1716], ["O", 0.9665, 0.4243, 0.481], ["O", 0.8699, 0.6015, 0.3474], ["O", 0.241, 0.8074, 0.0068], ["O", 0.3757, 0.4691, 0.427], ["Sc", 0.0872, 0.2921, 0.3671], ["Ge", 0.433, 0.5005, 0.2948], ["O", 0.0053, 0.0222, 0.0655], ["O", 0.7146, 0.1555, 0.9442], ["O", 0.0758, 0.0515, 0.5133], ["O", 0.288, 0.04, 0.6294], ["O", 0.2055, 0.8596, 0.2461], ["Sc", 0.8977, 0.8681, 0.0695], ["O", 0.7382, 0.5668, 0.8374], ["Ge", 0.7646, 0.0259, 0.8835], ["Sc", 0.5522, 0.8596, 0.9175], ["O", 0.9111, 0.7891, 0.2146], ["O", 0.8049, 0.7237, 0.561], ["Sc", 0.8054, 0.7635, 0.3953], ["O", 0.2042, 0.2848, 0.4869], ["O", 0.0803, 0.4301, 0.2806], ["O", 0.4926, 0.9928, 0.9994], ["O", 0.1449, 0.4694, 0.0341], ["Sc", 0.9528, 0.7556, 0.6708], ["O", 0.4065, 0.3478, 0.6212], ["O", 0.3675, 0.178, 0.8047], ["Ge", 0.6164, 0.925, 0.3571], ["O", 0.7445, 0.9396, 0.0056], ["Sc", 0.7113, 0.8591, 0.6435], ["O", 0.6993, 0.5772, 0.1748], ["O", 0.6668, 0.0397, 0.2727], ["O", 0.3446, 0.668, 0.6175], ["O", 0.5733, 0.7027, 0.9956], ["O", 0.0856, 0.6556, 0.5504], ["Sc", 0.4293, 0.3545, 0.7724], ["Ge", 0.2897, 0.8845, 0.1179], ["Sc", 0.7187, 0.5877, 0.6506], ["Ge", 0.0339, 0.0115, 0.9201], ["O", 0.8993, 0.5644, 0.6649], ["Ge", 0.9296, 0.9884, 0.4976], ["O", 0.4488, 0.1503, 0.1982], ["O", 0.1403, 0.8109, 0.7049], ["O", 0.2115, 0.6527, 0.3411], ["O", 0.2615, 0.2364, 0.0371], ["O", 0.8905, 0.925, 0.6275], ["Sc", 0.8829, 0.6146, 0.1609], ["Ge", 0.3566, 0.1607, 0.3172], ["O", 0.4096, 0.4527, 0.9808], ["O", 0.9946, 0.1818, 0.269], ["Sc", 0.585, 0.7077, 0.167], ["O", 0.6637, 0.9588, 0.7927], ["O", 0.5231, 0.4006, 0.2242]]}, "run_times": ["r²SCAN and HSE06 on the channel's crystal in our DFT code (8 atoms): 8 s on 16 vCPUs (Intel Xeon).", "melt, quench and vibrations of the glass with PET-MAD, 6 runs (110 atoms): 2,510 to 2,590 s each on 4 vCPUs (AMD EPYC).", "r²SCAN relaxation of the glass in our DFT code, 6 runs (110 atoms): 174 to 908 s each on 16 vCPUs (AMD EPYC, Intel Xeon).", "levels of the glass in our DFT code, once with HSE06 and twice with dielectric-dependent PBE0, 6 runs (110 atoms): 329 to 1,428 s each on 16 vCPUs (AMD EPYC).", "melt and quench of the insulator on the channel with PET-MAD, 10 runs (279 atoms): 670 to 2,472 s each on 16 vCPUs (AMD EPYC, Intel Xeon).", "r²SCAN relaxation of the stack in our DFT code, 10 runs (375 atoms): 186 to 394 s each on 16 vCPUs (AMD EPYC, Intel Xeon)."]}